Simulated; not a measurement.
{"formula": "FeNi2Rh", "space_group": "I-4m2", "property": "plasma frequency and Fermi velocity", "method": {"name": "r²SCAN", "program": "The DFT code and BoltzTraP2 26.3.1", "known_error": "In our tests on 28 metals, its plasma frequencies missed the measured ones by 13% in the median and were mostly too high, most of all in the magnets Fe and FeSn, at 1.7 and 2.6 times the measured."}, "notes": ["BoltzTraP2 interpolated the bands from 905 irreducible k-points. The sums over the Fermi surface are at 300 K, without spin–orbit coupling. The plasma frequency is Drude's, unscreened. All electrons are taken to have one mean free path λ, which isn't calculated. Correlations that make electrons heavier are left out.", "These are the figures of the magnetic order that is given, and can change much with that order.", "The remaining notes are on the crystal's structure and ground state.", "r²SCAN puts the magnetic metals Cr, Fe and Co too low in energy beside many of their compounds, so one that has been made can seem unstable, most of all where that element is among its competing phases.", "r²SCAN can give a metal moments that are too large, or that the real one lacks, and can choose the wrong order."], "caution": "The crystal's structure or ground state is in some doubt; see the notes after the results.", "values": {"plasma_frequency_eV": 5.15, "rms_fermi_velocity_1e5_m_per_s": 3.96, "resistivity_times_mean_free_path_1e-16_ohm_m2": 9.34, "lowest_plasma_frequency_eV": 5.09, "highest_plasma_frequency_eV": 5.26, "resistivity_times_mean_free_path_along_best_axis_1e-16_ohm_m2": 8.51, "resistivity_times_mean_free_path_along_worst_axis_1e-16_ohm_m2": 9.81, "spin_polarisation_of_current_percent": 49}, "structure": {"cell": {"a": 3.662, "c": 7.1}, "sites": [["Fe", "2a", 0, 0, 0], ["Ni", "2b", 0, 0, 0.5], ["Ni", "2c", 0, 0.5, 0.25], ["Rh", "2d", 0, 0.5, 0.75]], "relaxed_in": "r²SCAN", "starting_structure": "a calculated one from the Alexandria database"}, "ground_state": {"method": "r²SCAN", "program": "dft", "energy_above_hull_meV_per_atom": 46, "magnetic_order": "ferromagnetic"}, "notes_on_the_results": {"notes": ["The plasma frequency is 5.09 eV in the ab plane and 5.26 along c, with a root mean square of 5.15.", "The resistivity times λ is 9.81 × 10⁻¹⁶ Ω m² in the ab plane and 8.51 along c, with a harmonic mean of 9.34.", "The mean plasma frequency is 4.44 eV for the majority spin and 2.60 eV for the minority spin, which add in squares. In these sums the two spins have 0.16 and 0.61 states per eV and atom, with root-mean-square velocities of 7.57 and 2.24 × 10⁵ m/s. With one relaxation time, the current's spin polarisation is 49%, in favour of the majority spin.", "The remaining notes are on the crystal's structure and ground state.", "The crystal lies 46 meV per atom above another structure of this formula, one from Alexandria in space group P4/mmm.", "The ground state leaves out spin–orbit coupling, which is strong on Rh, and can change or remove the moments, and with them the order and any gap."]}, "run_times": {"this_property": ["r²SCAN single point with band energies, 6 runs (4 atoms, 4,500 k-points, spin-polarised): from 18 s (bands at 153 k-points) to 40 s (bands at 453 k-points) on 16 vCPUs (Intel Xeon), summing to 2.8 min.", "BoltzTraP2, band interpolation and Boltzmann transport, 3 runs (4 atoms): from 14 s (9 bands, 153 irreducible k-points) to 18 s (9 bands, 905 irreducible k-points) on 4 vCPUs (AMD EPYC), summing to 47 s.", "Together these used 47 vCPU-minutes."]}}